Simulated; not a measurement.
{"formula": "TaOI2Br", "space_group": "C2/m", "property": "orbital make-up of the electronic states", "method": {"name": "r²SCAN+rVV10, with Löwdin's projections of the states", "program": "our DFT code", "known_error": "In our tests on 61 crystals, our DFT code and VASP agreed within 0.05 eV on a centre and 1 point on a share nine times in ten, but another choice of orbitals often changes a share by 10 to 60% of itself, and typically moves a centre by 0.1 eV, or by 0.3 for an early metal's d and 0.7 for a metal's p."}, "notes": ["Our DFT code projects the states on free atoms' orbitals, made orthogonal by Löwdin's method, and our own script averages over energy, so counts and shares are approximate.", "A shell's centre is the mean energy of the middle 80% of its filled states, over all its element's atoms, and its marks are the means around their 10% and 90% points. Its count includes its share of the bonds, so a formally empty shell has one too.", "What a shell has below the lowest energy that is counted, as in the 2s bands of N, O and F, is left out, so its count can be short.", "Energies are from the valence-band top, and states are counted down to −12 eV. A shell may have gaps between its marks, so its centre is a mean and needn't be a level. Weight in a distant band can pull a mark far out, and the centre too.", "The shares of the highest filled and the lowest empty state are means over any states that are degenerate with them. Those within 0.3 eV can differ, since a flatter band nearby can outweigh that state.", "The rest of the states lies in shells that aren't named, such as most elements' outer s, or in no orbital, as between the atoms. Most metals' empty p shells aren't projected on, so their neighbours' counts and shares take in part of that weight.", "These states are calculated without spin–orbit coupling, which would split Br 4p, I 5p and Ta 5d.", "The remaining notes are on the crystal's structure and ground state.", "The gap of a halide in r²SCAN+rVV10 is typically 25 to 35% too narrow, by our tests."], "values": {"filled_shells": {"Ta 5d": {"electrons_per_atom": 2.8, "centre_eV": -3.79, "lower_mark_eV": -5.7, "upper_mark_eV": -1.5}, "O 2p": {"electrons_per_atom": 4.8, "centre_eV": -4.26, "lower_mark_eV": -6.5, "upper_mark_eV": -1.9}, "I 5p": {"electrons_per_atom": 5.1, "centre_eV": -2.06, "lower_mark_eV": -4.1, "upper_mark_eV": -0.7}, "Br 4p": {"electrons_per_atom": 5.2, "centre_eV": -2.77, "lower_mark_eV": -4.4, "upper_mark_eV": -1.4}}, "shares_within_0.3_eV_of_the_valence_band_top_percent": {"I 5p": 92, "Ta 5d": 3, "Br 4p": 3, "O 2p": 1, "the rest": 1}, "shares_within_0.3_eV_of_the_conduction_band_bottom_percent": {"Ta 5d": 72, "I 5p": 13, "Br 4p": 11, "the rest": 3}, "shares_of_the_highest_filled_state_percent": {"I 5p": 93, "Br 4p": 5, "Ta 5d": 2}, "shares_of_the_lowest_empty_state_percent": {"Ta 5d": 74, "I 5p": 11, "Br 4p": 11, "the rest": 4}}, "structure": {"cell": {"a": 14.419, "b": 3.845, "c": 12.518, "beta": 122.71}, "sites": [["Ta", "4i", 0.1333, 0, 0.2034], ["O", "4i", 0.3745, 0, 0.8111], ["I", "4i", 0.1065, 0, 0.9557], ["I", "4i", 0.3506, 0, 0.313], ["Br", "4i", 0.118, 0, 0.3879]], "relaxed_in": "r²SCAN+rVV10", "starting_structure": "a calculated one, made by putting other elements into a structure from the Materials Project or the Crystallography Open Database and relaxing it with the learned potential PET-OMat"}, "ground_state": {"method": "r²SCAN+rVV10", "program": "our DFT code", "energy_above_hull_meV_per_atom": 7, "magnetic_order": "none"}, "run_times": {"this_property": ["Our DFT code, r²SCAN+rVV10 single point with density of states (10 atoms, 7×7×7 k-mesh, 15×15×15 k-mesh for the density of states): 2.2 min on 16 vCPUs (Intel Xeon)."]}}